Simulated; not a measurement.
{"material": "amorphous SiO₂/largely crystalline HfO₂ with an oxide layer of Sn, at 3.6×10¹⁴ cations/cm²", "family": "thinner and thicker dipole layers between amorphous silica and largely crystalline hafnia", "design": {"dopant": "Sn", "codopant": null, "share": 50, "cations": 4}, "added_cations_1e14_per_cm2": {"Sn": 3.63}, "method": "Learned potentials made this structure. NEP89 quenched the two films, and PET-MAD relaxed them, and then, with every mass set to 25 u, melted the middle of the stack at 5000 K, held it at 3200 K for 4.5 ps, cooled it to 1400 K in 9 ps and then to 100 K, and relaxed it. r²SCAN at 500 eV (PAW, Γ point, dipole correction) then relaxed it for up to 12 steps, towards 0.12 eV/Å. Atoms tagged 0 stayed where the potentials put them, and those tagged 2 moved as one body. The undoped stacks' and crystalline oxides' values were calculated beforehand in the DFT code, with the same PAW files. A threshold shift is the vacuum step of a blank, which is the same stack with a layer of HfO₂, less this stack's. The blank's layer has as many cations as this one. What HSE06 adds to the blank is taken from a blank with eight. No cell was tested for whether bonds still join the silica to the hafnia.", "check_against_measurements": "At this dose the method failed its check. With La, Al and Y, mean shifts from the blank were 0.165 V off, where predicting no shift gives 0.166, though the three came out in the measured order. From the stack with no layer, which wasn't the check's zero, they were 0.05 V off. The measured values were interpolated or scaled from other doses, and the other elements and quantities are unchecked at this one. No measured shift was compared for Sn.", "limits": "There is no silicon channel, gate metal or fixed charge, and the layer was put at the interface by hand. The potentials have no explicit long-range electrostatics. PET-MAD's energies favour large dipoles more than r²SCAN's do, so it probably exaggerates differences between layers. The slab's free faces can set its gap. The melt's height is fixed by an assumed volume for each oxide, which the added thickness mostly repeats.", "note": "This is one small glass. Its step scatters from glass to glass by 0.6 to 1.2 V, depending on the layer, so only the mean of many is a prediction. A state's shares are as the DFT code divides it among the atoms, and another division would give other shares.", "zero_of_the_shifts": "The blank only adds HfO₂ to HfO₂, which should shift nothing, yet its vacuum step lies 0.21 ± 0.05 V from that of the stack with no layer, for an unknown cause. So the zero of these shifts is unsure by about that much, and those from the blank were mostly more negative than the measured ones. This layer's mean shift is negative from the blank and positive from the stack with no layer, so the calculation doesn't show which way it moves a threshold.", "threshold_shift_of_all_cells_V": {"mean": -0.082, "standard_error": 0.066, "cells": 118, "mean_from_the_stack_with_no_layer": 0.111}, "r2SCAN": {"vacuum_step_hafnia_less_silica_eV": -1.17, "slab_gap_eV": 2.857, "highest_filled_state_shares": {"O": 0.95, "Si": 0.0, "Hf": 0.05, "Sn": 0.0}, "lowest_empty_state_shares": {"O": 0.58, "Si": 0.02, "Hf": 0.1, "Sn": 0.3}, "threshold_shift_V": -0.1, "largest_force_left_eV_per_angstrom": 0.103, "dopants": {"Sn": {"effective_coordination_number": 4.53, "oxygen_bond_angstrom": 2.015, "share_of_its_oxygens_on_Si": 0.31, "share_of_its_oxygens_on_Hf": 0.62}}, "Si_O_Si_bridges": 41, "oxygens_on_one_Si": 14, "O_O_bonds": 0}, "structure_from_the_learned_potentials": {"cell_angstrom": [10.5, 10.5, 28.0], "elements": "O O Si Si O O O O O Si O O O Si Si Si O O Si O Si O O Si O Si O Si O O O O O O O Si Si O Si O Si Si Si O O O Si Si O Si O O O O Si O O Si O O O O O O Si O O O O O Si O Hf O O O O Hf Hf Hf O O O O O Hf O Hf O Hf O O O O Hf Hf O O Hf O O O Hf Hf Hf O O O O Hf O O Hf O O Hf Hf O O O O O O O O Hf O Hf O O O O Hf O O O Hf Hf O Hf O O Hf O O Sn O O O O Sn O O Sn O Sn", "tags": "010111000101001111101011001110110110000000100001010000011011101101010011221212221111212121112222121211121222112221121122122111121112122122211212111111111111", "positions_angstrom": [[4.548, 9.423, 6.398], [9.975, 3.615, 9.302], [1.286, 8.733, 9.007], [0.662, 2.643, 9.826], [2.618, 4.385, 13.019], [6.13, 6.976, 10.585], [8.358, 1.677, 8.568], [8.595, 7.397, 7.862], [8.01, 4.345, 7.673], [4.544, 6.698, 10.329], [7.079, 8.586, 5.908], [0.124, 1.64, 10.98], [4.397, 6.359, 8.785], [4.321, 5.8, 7.288], [3.115, 9.476, 11.039], [2.228, 3.587, 17.75], [6.32, 9.648, 11.116], [5.457, 6.128, 13.573], [7.064, 8.198, 11.137], [0.946, 1.65, 8.55], [9.313, 7.201, 9.359], [2.76, 8.645, 8.32], [5.958, 1.498, 9.803], [3.028, 4.101, 11.448], [8.089, 6.135, 5.682], [7.242, 4.876, 6.329], [3.744, 0.333, 10.386], [4.349, 1.757, 9.89], [3.492, 9.607, 12.627], [6.336, 0.711, 5.426], [4.071, 2.899, 11.005], [9.066, 3.569, 11.761], [6.229, 2.314, 7.466], [3.801, 8.076, 10.653], [7.159, 7.963, 12.752], [0.662, 1.818, 6.939], [0.393, 9.435, 6.332], [3.767, 2.085, 8.4], [6.037, 2.273, 5.868], [2.039, 2.406, 6.364], [8.977, 3.139, 8.137], [6.831, 1.205, 8.466], [9.723, 2.178, 12.205], [0.237, 0.528, 6.033], [6.647, 10.227, 7.845], [4.456, 2.57, 5.727], [3.451, 2.866, 6.983], [8.346, 0.184, 13.84], [1.895, 8.942, 5.89], [9.173, 5.185, 11.761], [9.952, 2.892, 6.854], [6.951, 3.549, 5.356], [3.434, 4.455, 7.265], [9.718, 8.455, 5.739], [8.378, 7.651, 6.274], [3.82, 5.471, 11.071], [1.756, 3.667, 10.476], [3.227, 8.516, 6.746], [8.484, 1.196, 12.585], [9.062, 5.862, 10.273], [0.236, 2.272, 13.487], [3.613, 6.975, 6.418], [3.78, 3.438, 18.248], [6.788, 10.333, 14.151], [6.135, 9.835, 6.348], [8.468, 8.29, 10.296], [0.512, 7.299, 9.184], [8.794, 0.969, 15.252], [0.296, 9.447, 7.945], [5.799, 5.492, 6.722], [7.026, 6.572, 13.608], [1.58, 9.389, 10.473], [1.482, 0.026, 21.114], [5.317, 8.78, 20.635], [1.192, 8.43, 16.851], [0.114, 0.03, 22.587], [1.401, 7.221, 18.983], [9.319, 1.776, 22.214], [1.482, 7.026, 21.113], [9.319, 8.774, 22.217], [1.866, 4.97, 17.061], [4.533, 5.878, 16.629], [1.315, 0.03, 18.701], [6.638, 1.867, 16.848], [5.362, 7.029, 22.593], [10.483, 8.771, 15.188], [8.174, 0.026, 22.642], [5.367, 5.283, 18.426], [2.594, 1.776, 20.83], [0.799, 5.277, 14.258], [7.205, 5.141, 17.216], [1.553, 2.263, 16.943], [0.115, 7.029, 22.587], [8.174, 3.526, 22.641], [4.067, 8.775, 22.218], [6.731, 7.026, 21.119], [4.239, 1.084, 16.534], [0.067, 5.282, 20.63], [10.436, 8.538, 18.51], [7.842, 1.776, 20.831], [3.851, 3.496, 15.34], [9.176, 7.105, 18.302], [7.997, 3.627, 16.243], [1.482, 3.526, 21.113], [5.031, 8.735, 18.521], [8.174, 7.025, 22.644], [5.363, 0.028, 22.592], [7.843, 5.277, 20.83], [1.238, 3.339, 19.041], [5.164, 1.758, 18.477], [7.845, 8.775, 20.831], [5.363, 3.528, 22.593], [4.066, 5.276, 22.219], [10.402, 6.873, 14.883], [9.302, 2.275, 17.243], [4.067, 1.775, 22.22], [7.806, 0.112, 17.266], [6.474, 7.03, 18.844], [0.068, 8.78, 20.63], [5.316, 5.281, 20.636], [3.995, 6.931, 18.796], [0.114, 3.527, 22.585], [2.922, 3.527, 22.641], [6.569, 8.961, 17.117], [9.433, 9.519, 13.68], [0.094, 1.635, 18.616], [6.25, 3.477, 19.009], [6.732, 0.025, 21.12], [6.547, 0.201, 18.929], [1.127, 0.135, 15.602], [9.046, 8.976, 16.527], [2.922, 0.026, 22.642], [2.604, 6.881, 17.294], [0.067, 1.781, 20.628], [2.596, 8.776, 20.827], [9.268, 10.491, 18.615], [9.318, 5.276, 22.215], [6.73, 3.526, 21.119], [5.316, 1.781, 20.635], [0.109, 1.964, 15.406], [6.777, 3.414, 14.78], [2.921, 7.026, 22.64], [7.677, 7.209, 17.064], [2.594, 5.276, 20.829], [2.436, 6.367, 14.938], [5.374, 10.3, 12.71], [4.798, 1.53, 13.332], [7.944, 5.567, 12.74], [3.961, 0.032, 18.752], [3.701, 8.686, 16.923], [2.646, 10.393, 17.057], [0.077, 5.557, 12.474], [7.537, 6.796, 15.109], [4.088, 5.304, 14.679], [9.908, 3.988, 15.337], [5.251, 2.144, 15.122]]}, "structure_after_r2SCAN": {"cell_angstrom": [10.5, 10.5, 28.0], "elements": "O O Si Si O O O O O Si O O O Si Si Si O O Si O Si O O Si O Si O Si O O O O O O O Si Si O Si O Si Si Si O O O Si Si O Si O O O O Si O O Si O O O O O O Si O O O O O Si O Hf O O O O Hf Hf Hf O O O O O Hf O Hf O Hf O O O O Hf Hf O O Hf O O O Hf Hf Hf O O O O Hf O O Hf O O Hf Hf O O O O O O O O Hf O Hf O O O O Hf O O O Hf Hf O Hf O O Hf O O Sn O O O O Sn O O Sn O Sn", "tags": "010111000101001111101011001110110110000000100001010000011011101101010011221212221111212121112222121211121222112221121122122111121112122122211212111111111111", "positions_angstrom": [[4.548, 9.423, 6.398], [9.983, 3.607, 9.296], [1.286, 8.733, 9.007], [0.669, 2.635, 9.812], [2.667, 4.275, 13.004], [6.159, 6.912, 10.545], [8.358, 1.677, 8.568], [8.595, 7.397, 7.862], [8.01, 4.345, 7.673], [4.564, 6.647, 10.331], [7.079, 8.586, 5.908], [0.114, 1.597, 10.916], [4.397, 6.359, 8.785], [4.321, 5.8, 7.288], [3.159, 9.442, 11.022], [2.497, 3.448, 17.602], [6.361, 9.61, 10.996], [5.568, 6.008, 13.475], [7.078, 8.151, 11.073], [0.946, 1.65, 8.55], [9.335, 7.162, 9.335], [2.76, 8.645, 8.32], [5.967, 1.487, 9.802], [3.053, 4.033, 11.422], [8.089, 6.135, 5.682], [7.242, 4.876, 6.329], [3.753, 0.267, 10.295], [4.356, 1.707, 9.871], [3.588, 9.606, 12.601], [6.336, 0.711, 5.426], [4.067, 2.823, 11.001], [9.032, 3.507, 11.744], [6.229, 2.314, 7.466], [3.819, 8.014, 10.69], [7.073, 7.986, 12.712], [0.662, 1.818, 6.939], [0.393, 9.435, 6.332], [3.767, 2.085, 8.4], [6.037, 2.273, 5.868], [2.039, 2.406, 6.364], [8.977, 3.139, 8.137], [6.831, 1.205, 8.466], [9.718, 2.116, 12.145], [0.237, 0.528, 6.033], [6.647, 10.227, 7.845], [4.456, 2.57, 5.727], [3.451, 2.866, 6.983], [8.484, 0.06, 13.771], [1.895, 8.942, 5.89], [9.244, 5.118, 11.668], [9.952, 2.892, 6.854], [6.951, 3.549, 5.356], [3.434, 4.455, 7.265], [9.718, 8.455, 5.739], [8.378, 7.651, 6.274], [3.848, 5.408, 11.065], [1.77, 3.638, 10.462], [3.227, 8.516, 6.746], [8.521, 1.091, 12.53], [9.105, 5.792, 10.185], [0.279, 2.162, 13.386], [3.613, 6.975, 6.418], [4.05, 3.313, 18.096], [6.92, 10.272, 14.168], [6.135, 9.835, 6.348], [8.514, 8.222, 10.309], [0.512, 7.299, 9.184], [9.031, 0.808, 15.163], [0.296, 9.447, 7.945], [5.799, 5.492, 6.722], [7.096, 6.547, 13.524], [1.607, 9.346, 10.49], [1.746, -0.094, 20.958], [5.58, 8.66, 20.479], [1.362, 8.263, 16.676], [0.377, -0.09, 22.431], [1.639, 7.097, 18.83], [9.582, 1.655, 22.058], [1.745, 6.906, 20.957], [9.582, 8.654, 22.061], [2.133, 4.827, 16.91], [4.742, 5.782, 16.504], [1.583, -0.096, 18.54], [6.921, 1.769, 16.714], [5.626, 6.909, 22.437], [10.671, 8.678, 15.033], [8.437, -0.095, 22.486], [5.602, 5.166, 18.283], [2.857, 1.656, 20.674], [0.945, 5.184, 14.134], [7.413, 5.055, 17.073], [1.859, 2.109, 16.788], [0.378, 6.908, 22.432], [8.437, 3.406, 22.485], [4.33, 8.654, 22.062], [6.994, 6.906, 20.963], [4.554, 0.948, 16.346], [0.33, 5.162, 20.474], [10.674, 8.413, 18.35], [8.105, 1.656, 20.675], [4.176, 3.351, 15.192], [9.411, 6.983, 18.162], [8.251, 3.531, 16.166], [1.745, 3.406, 20.957], [5.239, 8.612, 18.387], [8.437, 6.905, 22.488], [5.626, -0.092, 22.436], [8.106, 5.157, 20.674], [1.506, 3.205, 18.884], [5.448, 1.648, 18.327], [8.108, 8.655, 20.675], [5.626, 3.408, 22.437], [4.329, 5.155, 22.063], [10.548, 6.799, 14.692], [9.594, 2.178, 17.104], [4.33, 1.654, 22.064], [8.046, -0.023, 17.123], [6.701, 6.925, 18.706], [0.331, 8.66, 20.474], [5.579, 5.16, 20.48], [4.222, 6.827, 18.654], [0.377, 3.407, 22.43], [3.185, 3.407, 22.485], [6.774, 8.853, 16.999], [9.527, 9.374, 13.546], [0.359, 1.496, 18.478], [6.533, 3.364, 18.848], [6.995, -0.095, 20.964], [6.819, 0.104, 18.788], [1.36, 0.017, 15.456], [9.244, 8.847, 16.386], [3.185, -0.095, 22.486], [2.809, 6.779, 17.148], [0.33, 1.661, 20.472], [2.859, 8.656, 20.671], [9.536, 10.366, 18.444], [9.582, 5.156, 22.059], [6.994, 3.406, 20.963], [5.579, 1.661, 20.479], [0.325, 1.838, 15.291], [7.123, 3.29, 14.644], [3.184, 6.906, 22.484], [7.894, 7.112, 16.948], [2.857, 5.156, 20.673], [2.604, 6.282, 14.84], [5.518, 10.162, 12.677], [5.092, 1.476, 13.145], [8.057, 5.646, 12.611], [4.217, -0.049, 18.596], [3.882, 8.599, 16.79], [2.918, 10.358, 16.896], [0.181, 5.404, 12.348], [7.669, 6.756, 14.995], [4.232, 5.184, 14.607], [10.161, 3.899, 15.252], [5.588, 2.02, 14.945]]}, "run_times": ["melt and quench of 2 cells with the learned potential PET-MAD, 64 runs (156 atoms): 2,024 to 5,084 s each on 4 vCPUs (AMD EPYC, Intel Xeon).", "r²SCAN relaxation, 128 runs (156 atoms): 91 to 918 s each on 16 vCPUs (AMD EPYC, Intel Xeon).", "HSE06 single point, 4 runs (156 atoms): 401 to 711 s each on 16 vCPUs (AMD EPYC, Intel Xeon)."]}